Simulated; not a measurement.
{"formula": "PaHSeI", "space_group": "R3m", "property": "band gap", "method": {"name": "HSE06, without phonons or spin–orbit coupling", "program": "dft", "known_error": "We have no test on such magnets, and in our tests on four magnetic dioxides of actinides HSE06 missed the measured gap by 0.3 eV on average."}, "notes": ["The least direct gap is taken within one spin.", "HSE06's band edges were sought on its k-mesh, at points where the ground state's bands lie at or near their edges, and where its own levels pointed to a narrower gap. So a place that symmetry doesn't fix is usually taken from those bands, and is only rough.", "HSE06 with spin–orbit coupling isn't set up here for magnets.", "Spin–orbit coupling, which is left out, splits a partly filled f shell, and may change this gap markedly.", "Coordinates of k are in the reciprocal axes of the conventional cell.", "The remaining notes are on the crystal's structure and ground state.", "Few compounds of Pa have been made, so a missing competing phase is likelier than usual.", "A partly filled 5f shell has several states in r²SCAN, and a calculation can end in one that is up to 0.1 eV per atom above the lowest, with another gap and another ranking of the magnetic orders.", "r²SCAN puts the filled 5f levels of protactinium too high and the empty ones too low, which can close a gap, and then makes its magnetic order unreliable.", "r²SCAN+rVV10 can give a metal moments that are too large, or that the real one lacks, and can choose the wrong order."], "caution": "Some of these results are doubtful; see the notes after them.", "values": {"band_gap_eV": 2.21, "gap_type": "indirect", "valence_top_at": "near k = (0.14, 0, 0.25)", "conduction_bottom_at": "near k = (0.08, 0.21, 0.2)", "least_direct_gap_eV": 2.26, "least_direct_gap_at": "near k = (0.03, 0.21, 0.11)", "band_gap_with_spin_orbit_eV": null, "sizes_of_the_largest_moments_within_atomic_spheres_μB": {"Pa": 0.79}}, "structure": {"cell": {"a": 3.983, "c": 21.541}, "sites": [["Pa", "3a", 0, 0, 0], ["H", "3a", 0, 0, 0.341], ["Se", "3a", 0, 0, 0.588], ["I", "3a", 0, 0, 0.7703]], "relaxed_in": "r²SCAN+rVV10", "starting_structure": "a calculated one from the Alexandria database"}, "ground_state": {"method": "r²SCAN+rVV10", "program": "dft", "energy_above_hull_meV_per_atom": 0, "band_gap_eV": 0.0, "band_gap_with_spin_orbit_eV": 0.0, "magnetic_order": "ferromagnetic", "kind_of_order_is_decided_in_this_method": false}, "notes_on_the_results": {"notes": ["Both edges belong to the majority spin.", "HSE06's state is the lower of two that were found with the d or f orbitals filled differently, by 13 meV per atom.", "The structure was relaxed as a metal's, since r²SCAN+rVV10 leaves it no gap.", "The remaining notes are on the crystal's structure and ground state.", "The ground state's moments on protactinium are the spins alone, without the orbital moments that spin–orbit coupling brings. The real moments on protactinium, and their order, may be quite different, or they may vanish.", "The magnetic order is undecided, since the lowest states are too close to rank with confidence.", "Spin–orbit coupling takes the ground state's density of states at the Fermi level from 0.47 to 0.60 per eV per atom."]}, "run_times": {"this_property": ["HSE06 single point with band energies, 4 runs (4 atoms, 196 k-points, spin-polarised): from 2.5 min (bands at 3 k-points) to 8.8 min (bands at 15 k-points) on 16 vCPUs (AMD EPYC), summing to 24 min.", "PBEsol+U single point, 2 runs (4 atoms, 32 k-points, spin-polarised): 5 to 6 s each on 4 vCPUs (AMD EPYC).", "PBEsol+U search for the lowest filling of the orbitals (4 atoms, 32 k-points, spin-polarised, light settings): 20 s on 4 vCPUs (AMD EPYC).", "Together these used 6.3 vCPU-hours."]}}